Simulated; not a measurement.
{"material": "amorphous SiO₂/largely crystalline HfO₂ with an oxide layer of 50% Al and 50% Ga", "family": "dipole layers between amorphous silica and largely crystalline hafnia", "design": {"dopant": "Ga", "codopant": "Al", "share": 50}, "added_cations_1e14_per_cm2": {"Al": 3.63, "Ga": 3.63}, "method": "Learned potentials made this structure. NEP89 quenched the two films, and PET-MAD relaxed them, and then, with every mass set to 25 u, melted the middle of the stack at 5000 K, held it at 3200 K for 4.5 ps, cooled it to 1400 K in 9 ps and then to 100 K, and relaxed it. r²SCAN at 500 eV (PAW, Γ point, dipole correction) then relaxed it for up to 12 steps, towards 0.12 eV/Å. Atoms tagged 0 stayed where the potentials put them, and those tagged 2 moved as one body. The undoped stacks' and crystalline oxides' values were calculated beforehand in the DFT code, with the same PAW files. A threshold shift is the vacuum step of a blank, which is the same stack with a layer of HfO₂, less this stack's.", "check_against_measurements": "This method missed its check: for six elements, differences between mean shifts were 0.32 V off, where 0.25 was allowed and predicting no change gives 0.44. That supports a large change's direction, and not its size. The other quantities are unchecked. Measured with Al alone, in other stacks: +40 mV for each 10¹⁴/cm² (Suarez-Segovia et al., IEEE Electron Device Letters), and +0.12 V for 0.56 nm of its oxide (Zheng et al., IEEE Transactions on Electron Devices, 2022). No measured shift was compared for Ga.", "limits": "There is no silicon channel, gate metal or fixed charge, and the layer was put at the interface by hand. The potentials have no explicit long-range electrostatics. PET-MAD's energies favour large dipoles more than r²SCAN's do, so it probably exaggerates differences between layers. The slab's free faces can set its gap. The melt's height is fixed by an assumed volume for each oxide, which the added thickness mostly repeats.", "note": "This is one small glass. Its step scatters from glass to glass by 0.6 to 1.2 V, depending on the layer, so only the mean of many is a prediction. A state's shares are as the DFT code divides it among the atoms, and another division would give other shares.", "zero_of_the_shifts": "The blank only adds HfO₂ to HfO₂, which should shift nothing, yet its vacuum step lies 0.26 ± 0.05 V from that of the stack with no layer, for an unknown cause. So the zero of these shifts is unsure by about that much, and those from the blank were mostly more negative than the measured ones.", "threshold_shift_of_all_cells_V": {"mean": 0.173, "standard_error": 0.076, "cells": 128, "mean_from_the_stack_with_no_layer": 0.437}, "r2SCAN": {"vacuum_step_hafnia_less_silica_eV": -1.767, "slab_gap_eV": 4.248, "highest_filled_state_shares": {"Si": 0.02, "O": 0.95, "Hf": 0.02, "Ga": 0.0, "Al": 0.01}, "lowest_empty_state_shares": {"Si": 0.01, "O": 0.43, "Hf": 0.54, "Ga": 0.02, "Al": 0.01}, "threshold_shift_V": 0.394, "largest_force_left_eV_per_angstrom": 0.519, "dopants": {"Al": {"effective_coordination_number": 4.17, "oxygen_bond_angstrom": 1.798, "share_of_its_oxygens_on_Si": 0.31, "share_of_its_oxygens_on_Hf": 0.69}, "Ga": {"effective_coordination_number": 3.94, "oxygen_bond_angstrom": 1.843, "share_of_its_oxygens_on_Si": 0.38, "share_of_its_oxygens_on_Hf": 0.62}}, "Si_O_Si_bridges": 41, "oxygens_on_one_Si": 14, "O_O_bonds": 0}, "structure_from_the_learned_potentials": {"cell_angstrom": [10.5, 10.5, 28.0], "elements": "Si Si Si O Si O Si O O O O Si Si Si Si O O Si O Si Si O O Si O Si O O Si O O Si O Si O Si Si O Si Si Si O O O O O O O O Si O O O O Si O O O O O O O O O O O O O O O O O O Hf Hf O O O O O O O O O Hf O O O O O O O O Hf O O O Hf O Hf O O Hf O Hf Hf Hf O O O Hf O O Hf Hf O O Hf O O Hf Hf O O O Hf Hf O O Hf Hf O Hf O O O O Hf Hf O O Hf O O O O Ga Al O O Ga O O O Ga O O O Al O Al Al O Ga", "tags": "10111100011101110101110110100110100001000111000001010100100100000101011121111211211122212221211122121122112222222211222211212111121121211212122111111111111111111111", "positions_angstrom": [[3.256, 6.479, 13.056], [4.583, 10.281, 6.026], [4.508, 6.215, 10.388], [0.84, 1.283, 10.378], [8.41, 8.076, 11.703], [8.175, 4.23, 10.051], [7.96, 3.932, 8.412], [3.571, 0.845, 5.268], [2.392, 4.998, 7.53], [1.417, 2.875, 12.545], [5.752, 6.878, 9.575], [0.064, 6.729, 12.855], [2.43, 1.911, 5.785], [1.604, 10.364, 10.277], [4.263, 3.167, 10.305], [2.997, 0.335, 9.582], [4.439, 0.126, 7.629], [1.29, 2.728, 10.946], [9.932, 1.533, 7.284], [9.305, 4.362, 11.218], [8.331, 0.54, 11.258], [4.251, 6.888, 11.827], [4.771, 2.489, 8.807], [2.506, 9.034, 17.372], [4.876, 4.643, 10.423], [3.667, 1.329, 8.431], [3.15, 6.432, 9.578], [2.744, 3.464, 5.357], [8.448, 7.494, 6.583], [1.642, 6.784, 12.794], [3.624, 7.358, 14.309], [3.612, 7.319, 6.313], [6.184, 2.608, 14.241], [7.721, 10.218, 5.845], [0.664, 5.128, 5.664], [2.115, 6.365, 8.362], [6.062, 6.389, 8.052], [7.241, 1.596, 11.782], [2.249, 4.91, 5.905], [8.604, 1.15, 8.138], [9.87, 1.815, 5.681], [2.626, 3.215, 10.15], [0.6, 9.23, 9.552], [8.903, 7.645, 10.227], [9.361, 3.34, 5.343], [0.924, 1.578, 5.216], [7.606, 2.42, 7.953], [9.434, 7.773, 7.861], [8.337, 8.736, 5.542], [10.209, 7.866, 9.24], [4.711, 6.505, 7.191], [4.558, 2.382, 11.66], [7.852, 10.403, 7.457], [7.736, 9.534, 11.569], [9.651, 4.77, 6.087], [9.295, 4.494, 7.659], [0.704, 6.587, 9.142], [6.132, 10.405, 5.499], [3.072, 6.178, 5.257], [9.935, 5.777, 11.737], [4.128, 8.732, 5.727], [7.008, 7.414, 7.277], [8.808, 6.131, 5.752], [6.715, 4.896, 8.041], [2.352, 7.602, 7.323], [9.571, 0.716, 12.29], [8.712, 0.802, 5.101], [3.411, 4.897, 13.24], [2.51, 1.845, 7.412], [8.733, 0.763, 9.705], [7.642, 7.213, 12.833], [0.036, 3.633, 10.511], [8.838, 1.667, 22.825], [9.126, 6.721, 18.564], [4.894, 10.355, 18.412], [10.139, 5.151, 19.265], [4.848, 0.851, 16.512], [8.808, 3.418, 20.871], [2.638, 3.138, 17.233], [5.552, 3.522, 17.145], [1.153, 8.653, 22.899], [2.093, 8.154, 18.645], [3.24, 6.202, 16.783], [7.97, 2.226, 17.518], [4.962, 5.155, 21.355], [8.841, 8.66, 22.835], [8.805, 10.406, 20.879], [0.919, 1.345, 15.542], [6.082, 3.409, 21.059], [3.592, 1.66, 22.837], [8.811, 6.917, 20.87], [9.509, 8.647, 19.098], [0.838, 6.912, 21.07], [9.085, 3.441, 18.654], [7.472, 0.338, 15.151], [8.968, 2.351, 14.763], [3.593, 8.65, 22.825], [7.552, 6.908, 22.452], [9.884, 1.648, 19.222], [10.218, 5.164, 21.356], [10.163, 3.933, 16.946], [5.846, 6.224, 16.136], [7.546, 3.413, 22.451], [3.559, 6.889, 20.877], [3.657, 6.883, 18.788], [8.754, 0.001, 18.688], [10.218, 8.658, 21.368], [3.552, 10.412, 20.88], [3.553, 3.4, 20.872], [3.591, 5.146, 22.831], [10.218, 1.661, 21.364], [1.151, 1.661, 22.894], [1.148, 5.161, 22.889], [7.549, 10.41, 22.459], [10.226, 8.335, 15.995], [9.981, 8.21, 12.365], [0.83, 3.411, 21.073], [2.303, 10.407, 22.469], [6.402, 8.656, 22.883], [0.831, 10.408, 21.085], [4.017, 3.574, 18.709], [2.718, 1.501, 16.13], [6.397, 5.16, 22.881], [9.62, 10.109, 16.894], [8.838, 5.168, 22.822], [9.724, 4.202, 15.009], [1.571, 5.076, 17.106], [2.443, 5.061, 18.892], [6.852, 10.376, 18.192], [2.301, 6.903, 22.462], [7.453, 6.855, 14.884], [1.618, 8.856, 16.072], [4.961, 1.66, 21.361], [7.772, 5.159, 18.257], [6.399, 1.666, 22.884], [7.847, 4.893, 15.506], [4.976, 5.266, 19.187], [4.969, 8.654, 21.359], [6.514, 1.865, 16.182], [6.077, 10.41, 21.075], [4.744, 1.717, 19.214], [2.302, 3.407, 22.46], [6.084, 6.905, 21.06], [0.216, 6.66, 17.192], [8.398, 7.522, 16.546], [10.096, 9.634, 14.422], [0.274, 9.939, 12.742], [2.35, 3.668, 13.763], [2.746, 0.105, 17.727], [4.874, 8.53, 19.306], [6.123, 9.914, 14.344], [1.263, 4.42, 14.994], [8.789, 3.902, 12.731], [3.414, 2.388, 14.421], [9.669, 0.724, 15.367], [6.03, 8.263, 14.97], [4.843, 0.195, 13.497], [9.889, 6.506, 14.374], [4.457, 7.292, 15.782], [1.796, 9.849, 11.82], [4.764, 1.908, 13.292], [6.61, 4.904, 16.956], [4.081, 8.586, 17.002], [7.771, 2.453, 13.267]]}, "structure_after_r2SCAN": {"cell_angstrom": [10.5, 10.5, 28.0], "elements": "Si Si Si O Si O Si O O O O Si Si Si Si O O Si O Si Si O O Si O Si O O Si O O Si O Si O Si Si O Si Si Si O O O O O O O O Si O O O O Si O O O O O O O O O O O O O O O O O O Hf Hf O O O O O O O O O Hf O O O O O O O O Hf O O O Hf O Hf O O Hf O Hf Hf Hf O O O Hf O O Hf Hf O O Hf O O Hf Hf O O O Hf Hf O O Hf Hf O Hf O O O O Hf Hf O O Hf O O O O Ga Al O O Ga O O O Ga O O O Al O Al Al O Ga", "tags": "10111100011101110101110110100110100001000111000001010100100100000101011121111211211122212221211122121122112222222211222211212111121121211212122111111111111111111111", "positions_angstrom": [[3.32, 6.534, 12.895], [4.583, 10.281, 6.026], [4.533, 6.268, 10.343], [0.835, 1.208, 10.375], [8.414, 7.903, 11.632], [8.252, 4.131, 10.066], [7.96, 3.932, 8.412], [3.571, 0.845, 5.268], [2.392, 4.998, 7.53], [1.571, 2.711, 12.533], [5.787, 6.923, 9.552], [0.175, 6.725, 12.737], [2.43, 1.911, 5.785], [1.617, 10.3, 10.191], [4.336, 3.185, 10.283], [3.0, 0.303, 9.537], [4.439, 0.126, 7.629], [1.377, 2.638, 10.929], [9.932, 1.533, 7.284], [9.414, 4.209, 11.22], [8.206, 0.359, 11.165], [4.351, 7.038, 11.739], [4.771, 2.489, 8.807], [2.968, 8.896, 17.307], [4.88, 4.694, 10.34], [3.667, 1.329, 8.431], [3.15, 6.473, 9.574], [2.744, 3.464, 5.357], [8.448, 7.494, 6.583], [1.735, 6.928, 12.597], [3.721, 7.253, 14.241], [3.612, 7.319, 6.313], [6.703, 2.405, 14.22], [7.721, 10.218, 5.845], [0.664, 5.128, 5.664], [2.115, 6.365, 8.362], [6.062, 6.389, 8.052], [7.154, 1.373, 11.824], [2.249, 4.91, 5.905], [8.604, 1.15, 8.138], [9.87, 1.815, 5.681], [2.704, 3.121, 10.14], [0.565, 9.181, 9.511], [8.927, 7.426, 10.185], [9.361, 3.34, 5.343], [0.924, 1.578, 5.216], [7.606, 2.42, 7.953], [9.434, 7.773, 7.861], [8.337, 8.736, 5.542], [10.211, 7.79, 9.223], [4.711, 6.505, 7.191], [4.746, 2.428, 11.609], [7.852, 10.403, 7.457], [7.698, 9.33, 11.397], [9.651, 4.77, 6.087], [9.295, 4.494, 7.659], [0.703, 6.521, 9.128], [6.132, 10.405, 5.499], [3.072, 6.178, 5.257], [9.997, 5.635, 11.79], [4.128, 8.732, 5.727], [7.008, 7.414, 7.277], [8.808, 6.131, 5.752], [6.715, 4.896, 8.041], [2.352, 7.602, 7.323], [9.445, 0.578, 12.259], [8.712, 0.802, 5.101], [3.43, 4.942, 12.854], [2.51, 1.845, 7.412], [8.727, 0.726, 9.69], [7.762, 7.021, 12.797], [0.178, 3.6, 10.462], [9.684, 1.399, 22.513], [9.724, 6.491, 18.331], [5.452, 10.074, 18.186], [10.929, 4.899, 18.915], [5.433, 0.531, 16.266], [9.654, 3.149, 20.558], [3.223, 2.909, 17.038], [6.146, 3.2, 16.935], [2.0, 8.385, 22.586], [2.731, 7.968, 18.602], [3.627, 5.969, 16.568], [8.549, 1.895, 17.519], [5.808, 4.887, 21.043], [9.688, 8.391, 22.522], [9.651, 10.138, 20.566], [1.737, 1.205, 15.238], [6.928, 3.14, 20.746], [4.438, 1.391, 22.525], [9.657, 6.649, 20.557], [10.123, 8.441, 18.722], [1.684, 6.643, 20.757], [9.726, 3.175, 18.428], [7.69, 0.024, 14.72], [9.435, 2.044, 14.833], [4.44, 8.382, 22.513], [8.398, 6.64, 22.139], [10.633, 1.392, 18.943], [11.064, 4.895, 21.044], [10.682, 3.597, 16.705], [6.214, 6.034, 16.107], [8.393, 3.144, 22.139], [4.405, 6.62, 20.565], [4.295, 6.658, 18.478], [9.316, -0.149, 18.447], [11.064, 8.39, 21.056], [4.399, 10.144, 20.568], [4.4, 3.131, 20.559], [4.438, 4.878, 22.519], [11.065, 1.392, 21.051], [1.997, 1.393, 22.581], [1.995, 4.893, 22.577], [8.396, 10.142, 22.147], [10.633, 8.151, 15.814], [9.979, 8.166, 12.251], [1.676, 3.142, 20.76], [3.149, 10.138, 22.156], [7.249, 8.388, 22.57], [1.678, 10.14, 20.773], [4.657, 3.305, 18.428], [3.528, 1.364, 15.813], [7.243, 4.891, 22.568], [10.115, 10.032, 16.682], [9.685, 4.899, 22.51], [10.07, 4.02, 14.826], [2.016, 4.807, 17.033], [3.158, 4.85, 18.725], [7.398, 10.195, 17.804], [3.148, 6.634, 22.15], [7.776, 6.705, 14.875], [1.964, 8.714, 16.106], [5.808, 1.392, 21.049], [8.406, 4.898, 18.136], [7.246, 1.397, 22.572], [8.298, 4.778, 15.483], [5.746, 5.018, 18.751], [5.816, 8.386, 21.046], [7.186, 1.488, 16.067], [6.923, 10.141, 20.762], [5.463, 1.465, 18.946], [3.148, 3.138, 22.148], [6.93, 6.637, 20.748], [0.681, 6.413, 16.893], [8.798, 7.418, 16.472], [10.611, 9.553, 14.311], [0.326, 9.875, 12.565], [2.654, 3.606, 13.591], [3.334, -0.044, 17.568], [5.669, 8.222, 19.002], [6.097, 9.735, 14.288], [1.581, 4.366, 14.825], [9.088, 3.532, 12.71], [3.964, 2.61, 14.276], [10.573, 0.645, 15.318], [6.207, 8.024, 14.8], [4.818, 0.222, 13.616], [10.126, 6.531, 14.289], [4.774, 7.062, 15.57], [1.86, 9.756, 11.697], [5.268, 1.907, 13.165], [6.998, 4.744, 17.035], [4.493, 8.346, 16.843], [8.27, 1.885, 13.267]]}, "run_times": ["melt and quench of 2 cells with the learned potential PET-MAD, 64 runs (164 atoms): 2,013 to 5,082 s each on 4 vCPUs (AMD EPYC, Intel Xeon).", "r²SCAN relaxation, 128 runs (164 atoms): 107 to 628 s each on 16 vCPUs (AMD EPYC, Intel Xeon).", "HSE06 single point, 4 runs (164 atoms): 346 to 918 s each on 16 vCPUs (AMD EPYC, Intel Xeon)."]}